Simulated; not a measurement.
{"reaction": "Sn(SH)4 → Sn(SH)3 + SH", "what": "Loss of SH from tetrakis(sulfanyl)tin as a radical, in the gas", "ligands": {"SH": "sulfanyl"}, "about": "Each species is calculated as one uncharged molecule in vacuum, in its lowest form found, whatever its form in a real solid, liquid or vapour. Molecules are chosen to fill series, and some have never been made.", "series": ["Loss of SH from M(SH)4 as a radical, in the gas", "Loss of X from SnX4 as a radical, in the gas", "Loss of SH from Sn(SH)Z3 as a radical, in the gas"], "method": {"program": "The DFT code, in Gaussian basis sets, with all electrons and scalar relativity (X2C).", "structures": "Shapes, conformers and spins were searched with the learned potential OrbMol-v2. The lowest few of each spin were then relaxed in PBE0-D3(BJ), which also gave the harmonic vibrations. That used x2c-TZVPPall on C and H, and the energies' basis on other atoms.", "energies": "Single points on those structures, each with a search for lower electronic states, in x2c-TZVPPall (quadruple zeta from K on) with added diffuse functions, and with no counterpoise correction. Open shells are unrestricted, and so is a singlet where that lowers it. Each species has the spin that is lowest in ωB97M-V, which is the main method. ωB97M(2) is a double hybrid.", "CCSD(T)": "On restricted Hartree–Fock orbitals, in x2c-TZVPPall, plus MP2's change on going to x2c-QZVPPall with added diffuse functions. Hf to Hg instead have cc-pwCVTZ-PP and cc-pwCVQZ-PP, with core potentials. The valence is correlated, with any shells just under it, and the rest is frozen. It isn't extrapolated to a complete basis.", "thermal_terms": "An ideal gas at 1 bar, of rigid rotors with PBE0-D3(BJ)'s unscaled harmonic vibrations. The entropy of modes under about 100 cm⁻¹ is damped by Grimme's formula. Only one conformer counts, so entropies and free energies of floppy molecules are rough. All the methods share these terms, and the spin–orbit shift.", "charges_and_bond_orders": "Intrinsic charges and spin populations come from the DFT code's own form of intrinsic atomic orbitals, and bond orders are Wiberg–Mayer indices in similar orbitals.", "spin_orbit_coupling": "Its shift is that of self-consistent two-component PBE0, in a triple-zeta basis with spin–orbit core potentials on heavy atoms. A light degenerate radical has its first-order lowering instead, and a free F, Cl or Br atom has its hydride's shift plus that lowering (an atom's from the DFT code's built-in PBE atom)."}, "check_against_measurements": "This reaction counts as unchecked, as the check had too few cases like it. On 36 measured main-group bond enthalpies (nearly all to H, halogens or alkyls, and none of them to Ga or In), ωB97M-V is off by a mean of 10 kJ/mol (3.1%), and passes the marks that were set beforehand.", "check_of_the_search": "Of 139 random reactions that were searched again, with 2.5 times the effort and other random starts, 0 of 263 species and 2 of 32 saddles came out over 4 kJ/mol lower. The largest fall in a barrier was 41 kJ/mol (13%). The reaction enthalpies moved by a mean of 0.1 kJ/mol (0.04%). That leaves out 1 whose repeat hadn't ended.", "products_less_reactants": {"enthalpy_at_298_K_kJ_per_mol": {"ωB97M-V": 283.6, "PBE0-D3(BJ)": 277.3, "r²SCAN-D4": 267.4, "ωB97M(2)": 289.0, "CCSD(T)": 281.5}, "agreement": "The 5 values agree on its sign. They span 22 kJ/mol, or 8% of ωB97M-V's.", "its_parts_kJ_per_mol": {"ωB97M-V electronic energy": 292.7, "spin–orbit shift": -2.4, "PBE0-D3(BJ) zero-point energy": -9.6, "heating to 298 K": 2.8}, "PBE0-D3(BJ)_entropy_at_298_K_J_per_mol_K": 156, "ωB97M-V_Gibbs_energy_at_1_bar_kJ_per_mol": {"298 K": 237, "500 K": 205, "700 K": 173}, "D3(BJ)_dispersion's_part_of_PBE0's_value_kJ_per_mol": 10.0}, "the_broken_bond_in_PBE0-D3(BJ)": {"ligand": "SH", "distances_Å": {"Sn–S": 2.394}, "bond_order": 0.89, "relaxed_force_constant_N_per_m": 194, "ligand's_intrinsic_charge_e": -0.24, "ligand's_Bader_charge_e": -0.41, "electronic_energy_to_part_the_unrelaxed_fragments_kJ_per_mol": 294, "their_relaxation_afterwards_kJ_per_mol": {"the rest": -9, "the ligand": 0}}, "ceilings_on_the_rate": {"method": "A rough ceiling, as no path was searched: the equilibrium constant, times the rate at which the two products would rejoin if every collision of hard spheres 5 Å across did so, and at most kT/h. A barrier to rejoining, a change of spin or the need to line up makes the real rate lower, perhaps by powers of ten. It's the forward rate alone, in the high-pressure limit, so a small molecule at a reactor's pressure can be far slower, and a surface far faster. The rates aren't checked against measurements, and an error of 10 kJ/mol changes one 8-fold at 300 °C. The methods share their entropies, whose error can be tenfold too, and isn't in the spread.", "200 °C": {"log10_of_the_rate_per_s": {"ωB97M-V": -13.2, "PBE0-D3(BJ)": -12.5, "r²SCAN-D4": -11.4, "ωB97M(2)": -13.8, "CCSD(T)": -13.0}, "spread_across_methods_in_powers_of_ten": 2.4, "in_ωB97M-V": {"set_by": "the products' parting", "ΔH_kJ_per_mol": 283, "log10_of_the_prefactor_of_exp(−ΔH/RT)_per_s": 18.0}}, "300 °C": {"log10_of_the_rate_per_s": {"ωB97M-V": -7.8, "PBE0-D3(BJ)": -7.2, "r²SCAN-D4": -6.3, "ωB97M(2)": -8.3, "CCSD(T)": -7.6}, "spread_across_methods_in_powers_of_ten": 2.0, "in_ωB97M-V": {"set_by": "the products' parting", "ΔH_kJ_per_mol": 282, "log10_of_the_prefactor_of_exp(−ΔH/RT)_per_s": 18.0}}, "400 °C": {"log10_of_the_rate_per_s": {"ωB97M-V": -3.9, "PBE0-D3(BJ)": -3.5, "r²SCAN-D4": -2.7, "ωB97M(2)": -4.4, "CCSD(T)": -3.8}, "spread_across_methods_in_powers_of_ten": 1.7, "in_ωB97M-V": {"set_by": "the products' parting", "ΔH_kJ_per_mol": 281, "log10_of_the_prefactor_of_exp(−ΔH/RT)_per_s": 17.9}}}, "species": [{"species": "Sn(SH)4", "name": "tetrakis(sulfanyl)tin", "formula": "H4S4Sn", "spin": "singlet", "starts_relaxed": {"by the learned potential": 36, "by DFT, until clearly higher": 3}, "in_PBE0-D3(BJ)": {"bonds_to_the_centre": [{"ligand": "SH", "count": 4, "distances_Å": {"Sn–S": 2.394}, "bond_order": 0.89, "relaxed_force_constant_N_per_m": 194, "ligand's_intrinsic_charge_e": -0.24}], "angles_degrees": {"S–Sn–S": [103, 113]}, "centre's_charge_e": {"intrinsic": 0.94, "Bader": 1.62}, "dipole_moment_D": 0.01, "highest_filled_level_eV": -7.66, "orbital_gap_eV": 5.58, "zero_point_energy_kJ_per_mol": 96.8, "entropy_at_298_K_J_per_mol_K": 432, "strongest_harmonic_infrared_bands_[cm⁻¹,km/mol]": [[105, 10], [160, 64], [366, 123], [734, 8], [2704, 20]], "atoms_Å": "Sn 0.000 0.000 0.000; S 0.836 -1.795 -1.346; H -0.391 -2.077 -1.816; S 1.665 0.222 1.706; H 1.308 1.494 1.954; S -2.181 -0.449 0.880; H -1.678 -1.217 1.861; S -0.320 2.019 -1.246; H 0.754 1.773 -2.015"}}, {"species": "Sn(SH)3", "name": "tris(sulfanyl)tin", "formula": "H3S3Sn", "spin": "doublet", "⟨S²⟩_in_ωB97M-V": 0.757, "starts_relaxed": {"by the learned potential": 40, "by DFT, until clearly higher": 5}, "in_PBE0-D3(BJ)": {"bonds_to_the_centre": [{"ligand": "SH", "count": 3, "distances_Å": {"Sn–S": 2.426}, "bond_order": 0.96, "relaxed_force_constant_N_per_m": 165, "ligand's_intrinsic_charge_e": -0.22}], "angles_degrees": {"S–Sn–S": [106, 107]}, "centre's_charge_e": {"intrinsic": 0.67, "Bader": 1.2}, "centre's_intrinsic_spin_population": 0.52, "dipole_moment_D": 2.06, "highest_filled_level_eV": -6.38, "orbital_gap_eV": 2.38, "zero_point_energy_kJ_per_mol": 71.0, "entropy_at_298_K_J_per_mol_K": 392, "strongest_harmonic_infrared_bands_[cm⁻¹,km/mol]": [[151, 9], [201, 22], [339, 86], [681, 15], [2701, 14]], "atoms_Å": "Sn 0.000 0.000 0.000; S -1.943 1.031 -1.024; H -1.224 2.053 -1.517; S -0.817 -1.984 1.133; H -1.559 -1.265 1.992; S 1.406 -0.787 -1.815; H 2.308 -1.316 -0.970"}}, {"species": "SH", "name": "sulfanyl radical", "formula": "HS", "smiles": "[SH]", "spin": "doublet", "⟨S²⟩_in_ωB97M-V": 0.753}], "run_times": ["search over shapes, conformers and spins, with the learned potential OrbMol-v2, 3 runs (2 to 9 atoms): 11 to 58 s each on 4 vCPUs (AMD EPYC).", "PBE0-D3(BJ) relaxations and vibrations, in the DFT code, 3 runs (2 to 9 atoms): 5 to 708 s each on 4 vCPUs (AMD EPYC).", "single points in four functionals, with PBE0's charges and bond orders, in the DFT code, 3 runs (2 to 9 atoms): 8 to 118 s each on 4 vCPUs (AMD EPYC).", "PBE0 single points without and with spin–orbit coupling, in the DFT code, 3 runs (2 to 9 atoms): 4 to 28 s each on 4 vCPUs (AMD EPYC).", "CCSD(T) in a triple-zeta basis, and MP2 in a quadruple-zeta one, in the DFT code (9 atoms): 51 s on 16 vCPUs (AMD EPYC).", "CCSD(T) in a triple-zeta basis, and MP2 in a quadruple-zeta one, in the DFT code (7 atoms): 139 s on 8 vCPUs (AMD EPYC).", "CCSD(T) in a triple-zeta basis, and MP2 in a quadruple-zeta one, in the DFT code (2 atoms): 4 s on 4 vCPUs (AMD EPYC).", "PBE0-D3(BJ) single points of the two unrelaxed fragments, in the DFT code (7 atoms): 6 s on 4 vCPUs (AMD EPYC)."]}